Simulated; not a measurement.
{"kind": "a ferroelectric domain wall in a random alloy", "material": "PbTi₀.₇₅₀Zr₀.₂₅₀O₃", "phase": "the tetragonal perovskite (P4mm), whose non-polar parent is cubic", "condition": "on its own relaxed lattice", "wall": "180° wall on (100)", "method": "Plane-wave PAW DFT at 0 K, with no applied field and no zero-point energy, in the DFT code, whose builds are named with the runs below. The main method is r²SCAN+rVV10, on whose forces the structures were relaxed. The periodic cell has 180 sites and two walls, and is 36 Å long. It holds one random arrangement (number 3), with the guests spread evenly over the planes, and its lattice is the single domain's, relaxed in the host's shape. The wall's energy is the mean of four walls, from two cells in which the domains have changed places, so that the alloy's local preference for either domain cancels. One wall was then put at four places, 3.9 Å apart, which climbing elastic bands join, with the wall held flat, so that all the rows of atoms in one plane reverse together. A wall that moves row by row meets lower barriers. The learned potential PET-MAD proposed starts and steps. It relaxed 6 shaken copies of each single domain, 11 of each place of the wall and several starting paths for each band, and DFT tried the lowest. A copy of a single domain in which a row had reversed wasn't counted, though in a rich alloy one can be lower. The values in r²SCAN, PBEsol, LDA and HSE06 are single points on the main method's structures, which tend to agree better than separate relaxations would. In one test such points' barriers in the LDA and HSE06 changed by 15 mJ/m² with the cell's length, or about a fifth of a typical 180° wall's. The DFT code's energies are on a shifted 3×3×1 k-mesh, where the relaxations and the images of the bands had 2×2×1, at a cutoff of 540 eV (510 in HSE06). Its search for lower electronic states was on for each of those points, which were closed shells, without spin.", "numerical_checks": "One arrangement in a small cell is only a sample. Along one series of AlScN the wall's energy strayed from a smooth trend by up to about 20%. Barriers hold only for the cell that is named, since in AlN eight lone defects' effects on one changed by 100% of their mean size, on average, in a cell of twice the area.", "series": ["The 180° wall on (100), in PbTiO₃ alloyed with Zr, in arrangement 3, changing the share of its Ti that is replaced", "The 180° wall on (100), in PbTiO₃ with about 25% of its Ti replaced, in arrangement 3, changing the guests"], "lab_check": "No measured barrier or binding energy was found, nor any directly measured wall energy, so those are unchecked. The check on walls' widths was missed. In the main method PbTiO₃'s 90° wall has a width 2ξ of 3.5 Å, against 10 to 15 Å imaged at room temperature (65 to 77% less), and its energy of 70 mJ/m² is 40% above an estimate from those images (both as quoted in arXiv:cond-mat/0109257). Its 180° wall on SrTiO₃'s lattice goes from −90% to +90% in 1.4 cells, against 2 to 3 (arXiv:2209.01912). BaTiO₃'s 90° wall couldn't be compared, since its unstrained tetragonal phase is unstable at 0 K. PbTiO₃'s c/a is 1.086 in the main method and 1.167 in plain r²SCAN, against 1.064 at room temperature (2 and 10% more; doi:10.1107/S2052520616005114). Fe paired with an oxygen vacancy pins walls more than Nb does, as the hardening of PZT suggests (PMC5458888).", "wall_energy_mJ_per_m2": {"r²SCAN+rVV10": 152, "r²SCAN": 154, "PBEsol": 141, "LDA": 151, "HSE06": 165}, "mean_barrier_of_the_three_steps_in_both_directions_mJ_per_m2": {"r²SCAN+rVV10": 63, "r²SCAN": 65, "PBEsol": 63, "LDA": 68, "HSE06": 74}, "agreement": "The methods agree on the sign of the wall's energy, and span 15% of the largest value. The methods agree on the sign of the mean barrier to one step of the wall, and span 15% of the largest value.", "frame": "The wall lies in the xy plane, with the domain A above it and B below, and a step moves it upwards, so that B grows. From the non-polar parent, A's cations are shifted against its anions towards +x, and B's towards −x, and at a 90° wall both towards +z as well. A row is a line of atoms along x.", "steps": [{"band": 1, "cations_in_the_rows_that_reverse": {"Pb": 8, "Ti": 3, "Zr": 1}, "barrier_upwards_and_downwards_eV": {"r²SCAN+rVV10": [0.285, 0.238], "r²SCAN": [0.295, 0.244], "PBEsol": [0.285, 0.239], "LDA": [0.307, 0.243], "HSE06": [0.336, 0.266]}}, {"band": 2, "cations_in_the_rows_that_reverse": {"Pb": 8, "Ti": 3, "Zr": 1}, "barrier_upwards_and_downwards_eV": {"r²SCAN+rVV10": [0.287, 0.261], "r²SCAN": [0.296, 0.27], "PBEsol": [0.285, 0.263], "LDA": [0.315, 0.29], "HSE06": [0.336, 0.309]}}, {"band": 3, "cations_in_the_rows_that_reverse": {"Pb": 8, "Zr": 1, "Ti": 3}, "barrier_upwards_and_downwards_eV": {"r²SCAN+rVV10": [0.217, 0.264], "r²SCAN": [0.226, 0.273], "PBEsol": [0.216, 0.26], "LDA": [0.229, 0.286], "HSE06": [0.261, 0.311]}}], "in_r²SCAN+rVV10": {"lattice_Å": {"a": 3.945, "c": 4.183}, "shift_between_the_domains_as_a_share_of_the_pure_host's": 0.937, "wall's_area_in_the_cell_Å2": 66.0, "pure_host's_wall_energy_mJ_per_m2": 222, "bonds_and_charges": {"about": "An ion's neighbours are the counter-ions within 1.27 times the mean of its three shortest bonds.", "in_a_single_domain": {"Pb": {"ions_by_number_of_neighbours": {"8": 26, "11": 2, "12": 8}, "shortest_mean_longest_bond_Å": [2.461, 2.732, 3.205], "least_and_most_Bader_charge": [1.4, 1.43]}, "O": {"least_and_most_Bader_charge": [-1.34, -1.18]}, "Ti": {"ions_by_number_of_neighbours": {"5": 11, "6": 16}, "shortest_mean_longest_bond_Å": [1.751, 1.976, 2.412], "least_and_most_Bader_charge": [2.29, 2.33]}, "Zr": {"ions_by_number_of_neighbours": {"6": 9}, "shortest_mean_longest_bond_Å": [1.951, 2.104, 2.405], "least_and_most_Bader_charge": [2.63, 2.63]}}, "within_2.9_Å_of_the_walls": {"Pb": {"ions_by_number_of_neighbours": {"11": 4, "12": 4}, "shortest_mean_longest_bond_Å": [2.44, 2.845, 3.204], "least_and_most_Bader_charge": [1.4, 1.43]}, "O": {"least_and_most_Bader_charge": [-1.32, -1.2]}, "Ti": {"ions_by_number_of_neighbours": {"5": 4, "6": 8}, "shortest_mean_longest_bond_Å": [1.79, 1.98, 2.364], "least_and_most_Bader_charge": [2.29, 2.33]}, "Zr": {"ions_by_number_of_neighbours": {"6": 4}, "shortest_mean_longest_bond_Å": [2.017, 2.101, 2.331], "least_and_most_Bader_charge": [2.64, 2.65]}}}}, "gap_on_the_k-mesh,_which_misses_Γ,_in_a_single_domain_and_with_the_walls_eV": {"r²SCAN+rVV10": [2.54, 2.65], "HSE06": [3.45, 3.56]}, "structure_in_r²SCAN+rVV10": {"about": "The atoms within 2.9 Å of the plane where the domains were joined, in Å.", "cell": [[8.365, 0.0, 0.0], [0.0, 7.889, 0.0], [-0.017, -0.006, 35.549]], "atoms": ["Ti 1.899 5.983 -1.968", "O 0.091 5.902 -1.960", "O 2.243 -0.056 -1.965", "Zr 1.951 2.025 -2.000", "O -0.060 1.898 -1.920", "O 2.247 4.028 -1.952", "Ti 6.099 6.010 -1.980", "O 4.297 5.892 -1.919", "O 6.319 -0.026 -2.010", "Ti 6.153 2.077 -1.943", "O 4.279 1.941 -1.921", "O 6.327 3.908 -2.063", "Pb -0.024 0.294 0.029", "O 2.067 5.835 -0.005", "Pb 0.054 4.259 0.033", "O 2.051 1.849 0.084", "Pb 4.147 0.271 -0.030", "O 6.297 5.785 -0.089", "Pb 4.066 4.233 -0.066", "O 6.230 1.905 0.009", "Ti 2.182 6.035 1.943", "O -0.026 5.854 1.878", "O 1.950 -0.011 2.010", "Ti 2.260 2.063 2.000", "O -0.175 1.946 1.965", "O 1.971 3.907 1.964", "Zr 6.312 5.962 1.970", "O 4.041 5.913 1.889", "O 6.089 0.090 2.032", "Ti 6.373 2.026 1.941", "O 4.051 1.949 1.987", "O 6.093 3.876 2.066"]}, "run_times": ["r²SCAN+rVV10 relaxation of the unit cell, with starts or steps proposed by the learned potential PET-MAD, and its Berry phases (5 atoms): 31 s on 8 vCPUs (AMD EPYC).", "r²SCAN+rVV10 relaxations and elastic bands of a clean wall in the DFT code, with starts or steps proposed by the learned potential PET-MAD (45 atoms): 1,004 s on 8 vCPUs (AMD EPYC).", "r²SCAN+rVV10 single points, with a search for lower electronic states (45 atoms): 272 s on 8 vCPUs (AMD EPYC).", "r²SCAN+rVV10 relaxations of the alloy's two single domains, in the DFT code, with starts or steps proposed by the learned potential PET-MAD (180 atoms): 358 s on 16 vCPUs (AMD EPYC).", "r²SCAN+rVV10 relaxations of the alloy with the wall at one place, in the DFT code, with starts or steps proposed by the learned potential PET-MAD, 5 runs (180 atoms): 331 to 899 s each on 16 vCPUs (AMD EPYC, Intel Xeon).", "r²SCAN+rVV10 elastic bands of one step of the wall, in the DFT code, with starts or steps proposed by the learned potential PET-MAD, 3 runs (180 atoms): 1,234 to 3,097 s each on 16 vCPUs (AMD EPYC, Intel Xeon).", "r²SCAN+rVV10 single points, with a search for lower electronic states (180 atoms): 4,097 s on 16 vCPUs (Intel Xeon 6975P-C).", "r²SCAN single points, with a search for lower electronic states (180 atoms): 3,596 s on 16 vCPUs (Intel Xeon 6975P-C).", "PBEsol single points, with a search for lower electronic states (180 atoms): 1,433 s on 16 vCPUs (Intel Xeon Platinum 8488C).", "LDA single points, with a search for lower electronic states (180 atoms): 1,299 s on 16 vCPUs (AMD EPYC 9755).", "HSE06 single points, with a search for lower electronic states (180 atoms): 464 s on one H100."]}